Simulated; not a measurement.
{"formula": "BiF3", "space_group": "Pnma", "property": "phonon spectrum", "method": {"name": "harmonic phonons by finite displacements in r²SCAN", "program": "The DFT code for the forces and phonopy 4.13 for the interpolation, with our own scripts for the force constants and sums", "known_error": "In our tests of r²SCAN on insulators without moments, the highest optical frequency at Γ, without any longitudinal shift, was typically 1.3% from the measured one (91 crystals) and the entropy at 298 K 1.2% (62), with nine in ten within about 6 and 4%, but one soft polar mode was 30% too low."}, "notes": ["The force constants are from frozen waves at 8 distinct wavevectors, on a superlattice that is at least 9 Å across.", "The LO–TO splitting is from Born charges and ε∞ found by perturbation theory with r²SCAN.", "The optical frequencies at Γ are without the shift of the longitudinal modes.", "On a superlattice under 10 Å across the displacements may be off by 5% or more, since it has few of the long waves on which they rest.", "The sums over the modes are given whether or not the crystal survives to each temperature, and leave out anharmonicity and thermal expansion.", "An instability between the calculated wavevectors could be missed, as could a weak one to a uniform strain.", "The Debye temperature is that of a Debye spectrum with the same mean frequency, and can lie far from the usual one, which rests on the sound waves.", "The dispersion's lines are in the reciprocal axes of the conventional cell, and run from Γ up to the wave that doubles the primitive cell. A point with * is interpolated, which is least sure for the lowest branches, and can make a real mode imaginary. At ζ = 0 the longitudinal modes have their shift for that direction. On a superlattice under 10 Å across, a low mode with * can be off by half or more, as one was in our test of HfVGe.", "Wavevectors q are in the reciprocal axes of the conventional cell.", "The vibrations are calculated without spin–orbit coupling, which can shift them with such heavy atoms.", "The remaining notes are on the crystal's structure and ground state.", "A crystal with this formula and space group has been made, but this one began from another, predicted structure, and needn't have the same arrangement of atoms.", "Without spin–orbit coupling, the gap in r²SCAN of a compound of Pb, Bi or Po can be far wider than the real one, as it is in PbTe and Bi₂Te₃.", "With spin–orbit coupling a gap in r²SCAN is usually too narrow, so it needn't be nearer the real one than the gap without."], "structure": {"cell": {"a": 6.552, "b": 7.051, "c": 4.814}, "sites": [["Bi", "4c", 0.1369, 0.25, 0.0356], ["F", "4c", 0.4634, 0.25, 0.8759], ["F", "8d", 0.164, 0.5594, 0.8593]], "relaxed_in": "r²SCAN", "starting_structure": "a guess, made by putting other elements into a known structure and scaling its cell"}, "values": {"has_imaginary_modes": false, "highest_frequency_cm-1": 476, "optical_frequencies_at_gamma_cm-1": [44, 67, 81, 84, 88, 94, 95, 95, 100, 121, 126, 129, 134, 141, 143, 144, 160, 176, 179, 183, 189, 195, 196, 204, 213, 216, 216, 222, 228, 247, 251, 262, 264, 273, 274, 281, 304, 313, 317, 323, 338, 342, 415, 441, 460], "highest_longitudinal_frequency_at_gamma_cm-1": 475, "frequencies_at_zone_boundary_cm-1": {"q = (0, 1/2, 0)": [38, 38, 46, 46, 74, 74, 84, 84, 90, 90, 103, 103, 127, 127, 148, 148, 152, 152, 162, 162, 178, 178, 190, 190, 197, 197, 198, 198, 238, 238, 240, 240, 263, 263, 265, 265, 281, 281, 305, 305, 319, 319, 340, 340, 434, 434, 443, 443], "q = (1/2, 0, 1/2)": [38, 38, 49, 49, 59, 59, 99, 99, 107, 107, 111, 111, 129, 129, 152, 152, 154, 154, 156, 156, 157, 157, 185, 185, 186, 186, 203, 203, 227, 227, 247, 247, 260, 260, 263, 263, 267, 267, 289, 289, 312, 312, 322, 322, 435, 435, 437, 437], "q = (1/2, 1/2, 1/2)": [39, 39, 39, 39, 81, 81, 81, 81, 111, 111, 111, 111, 141, 141, 141, 141, 152, 152, 152, 152, 183, 183, 183, 183, 196, 196, 196, 196, 235, 235, 235, 235, 262, 262, 262, 262, 288, 288, 288, 288, 314, 314, 314, 314, 431, 431, 431, 431], "q = (1/2, 0, 0)": [44, 44, 64, 64, 85, 85, 88, 88, 105, 105, 114, 114, 124, 124, 140, 140, 151, 151, 160, 160, 169, 169, 198, 198, 201, 201, 223, 223, 231, 231, 231, 231, 247, 247, 257, 257, 266, 266, 296, 296, 299, 299, 348, 348, 435, 435, 462, 462], "q = (0, 0, 1/2)": [53, 53, 55, 55, 76, 76, 94, 94, 108, 108, 118, 118, 124, 124, 138, 138, 148, 148, 171, 171, 185, 185, 201, 201, 203, 203, 215, 215, 216, 216, 230, 230, 243, 243, 255, 255, 276, 276, 280, 280, 300, 300, 336, 336, 408, 408, 473, 473], "q = (0, 1/2, 1/2)": [53, 53, 66, 66, 74, 74, 83, 83, 96, 96, 124, 124, 144, 144, 147, 147, 163, 163, 174, 174, 175, 175, 190, 190, 194, 194, 200, 200, 230, 230, 233, 233, 247, 247, 253, 253, 278, 278, 285, 285, 304, 304, 335, 335, 403, 403, 470, 470], "q = (1/2, 1/2, 0)": [72, 72, 72, 72, 79, 79, 79, 79, 105, 105, 105, 105, 144, 144, 144, 144, 149, 149, 149, 149, 180, 180, 180, 180, 218, 218, 218, 218, 241, 241, 241, 241, 248, 248, 248, 248, 267, 267, 267, 267, 334, 334, 334, 334, 448, 448, 448, 448]}, "dispersion_cm-1": {"(ζ, 0, 0)": {"ζ = 0": [0, 0, 0, 44, 67, 84, 88, 94, 95, 95, 100, 119, 121, 126, 129, 134, 141, 143, 160, 176, 179, 182, 189, 195, 196, 204, 213, 216, 216, 222, 228, 243, 251, 262, 264, 273, 274, 281, 304, 312, 313, 317, 323, 338, 415, 438, 460, 460], "ζ = 1/4*": [26, 36, 52, 63, 70, 74, 83, 93, 100, 107, 108, 111, 119, 131, 135, 141, 144, 154, 156, 172, 174, 179, 187, 194, 196, 202, 214, 219, 225, 226, 229, 245, 249, 255, 266, 267, 273, 276, 283, 288, 310, 322, 340, 340, 422, 441, 459, 462], "ζ = 1/2": [44, 44, 64, 64, 85, 85, 88, 88, 105, 105, 114, 114, 124, 124, 140, 140, 151, 151, 160, 160, 169, 169, 198, 198, 201, 201, 223, 223, 231, 231, 231, 231, 247, 247, 257, 257, 266, 266, 296, 296, 299, 299, 348, 348, 435, 435, 462, 462]}, "(0, ζ, 0)": {"ζ = 0": [0, 0, 0, 44, 67, 81, 84, 88, 94, 95, 100, 121, 126, 129, 134, 141, 143, 144, 160, 176, 176, 183, 189, 195, 196, 198, 213, 216, 216, 222, 228, 247, 251, 262, 264, 273, 274, 281, 304, 313, 317, 323, 338, 342, 415, 441, 443, 460], "ζ = 1/4*": [24, 25, 41, 60, 62, 75, 81, 83, 91, 91, 101, 106, 131, 134, 142, 143, 150, 151, 152, 166, 185, 185, 186, 193, 196, 197, 197, 211, 221, 234, 242, 243, 254, 260, 269, 269, 278, 278, 303, 315, 318, 319, 339, 342, 420, 441, 443, 452], "ζ = 1/2": [38, 38, 46, 46, 74, 74, 84, 84, 90, 90, 103, 103, 127, 127, 148, 148, 152, 152, 162, 162, 178, 178, 190, 190, 197, 197, 198, 198, 238, 238, 240, 240, 263, 263, 265, 265, 281, 281, 305, 305, 319, 319, 340, 340, 434, 434, 443, 443]}, "(0, 0, ζ)": {"ζ = 0": [0, 0, 0, 44, 67, 81, 84, 88, 94, 95, 95, 100, 121, 126, 129, 134, 143, 144, 160, 176, 179, 183, 189, 192, 195, 204, 213, 216, 216, 216, 228, 247, 251, 262, 264, 273, 274, 281, 304, 313, 317, 323, 338, 342, 352, 441, 460, 475], "ζ = 1/4*": [31, 41, 44, 67, 68, 74, 75, 96, 96, 104, 104, 111, 125, 125, 133, 138, 146, 156, 157, 183, 183, 186, 188, 192, 196, 205, 210, 214, 215, 220, 234, 240, 247, 253, 255, 265, 275, 283, 292, 296, 303, 308, 335, 343, 379, 430, 467, 475], "ζ = 1/2": [53, 53, 55, 55, 76, 76, 94, 94, 108, 108, 118, 118, 124, 124, 138, 138, 148, 148, 171, 171, 185, 185, 201, 201, 203, 203, 215, 215, 216, 216, 230, 230, 243, 243, 255, 255, 276, 276, 280, 280, 300, 300, 336, 336, 408, 408, 473, 473]}}, "density_of_states": {"bin_width_cm-1": 25, "percent_of_modes": [0, 4, 8, 7, 7, 9, 9, 10, 8, 8, 10, 5, 4, 4, 0, 0, 2, 3, 3, 0]}, "mean_frequency_cm-1": 204, "mean_frequency_by_element_cm-1": {"Bi": 105, "F": 237}, "debye_temperature_of_the_mean_frequency_K": 392, "widest_gap_cm-1": 0, "zero_point_energy_meV_per_atom": 38.0, "vibrational_free_energy_meV_per_atom": {"50 K": 37, "100 K": 34, "200 K": 17, "298 K": -10, "600 K": -133, "1000 K": -357}, "vibrational_entropy_J_per_K_mol_atoms": {"50 K": 3.2, "100 K": 9.9, "200 K": 21.9, "298 K": 30.5, "600 K": 47.0, "1000 K": 59.6}, "isochoric_heat_capacity_J_per_K_mol_atoms": {"50 K": 6.0, "100 K": 13.6, "200 K": 20.4, "298 K": 22.6, "600 K": 24.3, "1000 K": 24.7}, "isochoric_specific_heat_at_298_K_J_per_g_K": 0.341, "mean_on_site_force_constant_N_per_m": {"Bi": 187, "F": 74}, "rms_displacement_along_one_axis_at_298_K_Å": {"Bi": 0.087, "F": 0.119}, "rms_displacement_along_one_axis_at_0_K_Å": {"Bi": 0.032, "F": 0.068}, "rms_displacement_by_axis_at_298_K_Å": {"Bi": {"a": 0.084, "b": 0.081, "c": 0.096}, "F": {"a": 0.122, "b": 0.11, "c": 0.124}}}, "measured": ["Measured on BiF3 (phase not stated): heat capacity 86 J/(mol K).", "Measured on BiF3 (phase not stated): heat capacity 85.8 J/(mol K) (298.15 K).", "Measured on BiF3 (cubic, Fm-3m): standard entropy 122.6 J/(mol K) (298 K).", "Measured on BiF3 (phase not stated): standard entropy 123 J/(mol K) (298 K)."], "ground_state": {"method": "r²SCAN", "program": "dft", "energy_above_hull_meV_per_atom": 0, "magnetic_order": "none"}, "notes_on_the_results": {"notes": ["The zone's boundary is listed only where a wave doubles the cell. The softest mode there has 95% of its kinetic energy on Bi, and moves the atoms mostly along a. Bi moves furthest.", "The spectrum has no gap wider than 6 cm⁻¹.", "The remaining notes are on the crystal's structure and ground state.", "The crystal's relaxation began in space group Pna2_1 with 16 atoms in the primitive cell, and ended within 0.03 Å of the higher symmetry of space group Pnma."]}, "run_times": {"this_property": ["r²SCAN single point, 15 runs (16 atoms, 64 k-points): 20 to 36 s each on 4 vCPUs (Intel Xeon), summing to 7.1 min.", "r²SCAN single point, 46 runs (32 atoms, 32 k-points): 10 to 28 s each on 16 vCPUs, summing to 15 min.", "r²SCAN DFPT permittivity and Born charges with their ground state (16 atoms, 48 k-points, further k-points of its own for the field's response): 11 s on 16 vCPUs (Intel Xeon).", "phonopy, phonon spectrum and thermal properties from given force constants (16 atoms): 3 s on 4 vCPUs (AMD EPYC).", "phonopy, phonon density of states from given force constants (16 atoms): 2 s on 4 vCPUs (AMD EPYC).", "phonopy, phonon dispersion from given force constants (16 atoms): 2 s on 4 vCPUs (AMD EPYC).", "Together these used 4.4 vCPU-hours."]}}